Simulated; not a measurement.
{"material": "In(101) on CoSi₂(110) (fluorite structure)", "family": "metal films on silicides and a germanide", "design": {"metal": "In(101)", "substrate": "CoSi2(110)"}, "interface": "In(101) on CoSi₂(110) (fluorite structure)", "metal_structure": "body-centred tetragonal", "model": "A clean film on a clean face, at 0 K. It is strained to a common cell with at least six of its atoms to a layer, and never to a smaller one or a multiple of that, even where the two lattices match, so it usually meets the face at many different sites. The work of adhesion is the work to part them, or twice the metal's surface energy if that is less. The contact angle follows from it by the Young–Dupré equation.", "method": "r²SCAN+rVV10 with PAW at 450 eV, in the DFT code. The learned potential PET-MAD searched for the face's reconstruction and the film's placing, and DFT relaxed the lowest that it found, with the ceramic's lower half held and the film's outer layers rigid. There is no dipole correction. Each material's crystal and surface energy, and an insulator's band edges, were calculated once beforehand, and aren't among this design's timed runs.", "check_against_measurements": {"summary": "No measurement of wetting was found for these crystals, so the values are unchecked. On insulating oxides and halides, the same method's changes were 0.73 J/m² off, against 0.84 for predicting none.", "properties": {}}, "caution": "Some of these results are doubtful; see the notes after them.", "work_of_adhesion_J_per_m2": 1.03, "work_to_part_J_per_m2": 1.79, "work_to_part_before_sides_relax_J_per_m2": 2.01, "work_to_part_by_PET_MAD_J_per_m2": 1.41, "contact_angle_degrees": 0, "metal_surface_energy_J_per_m2": 0.52, "ceramic_surface_energy_mean_of_both_faces_J_per_m2": 2.19, "first_layer_above_highest_ceramic_atom_angstrom": 2.23, "first_layer_to_nearest_ceramic_atom": {"In–Si": {"least_angstrom": 2.68, "mean_angstrom": 2.9}, "In–Co": {"least_angstrom": 2.59, "mean_angstrom": 2.84}}, "in_the_top_angstrom_of_a_cell_of_the_bare_face": "1 Co and 2 Si", "area_angstrom2": 99.6, "film_principal_strains": [0.0496, -0.001], "angle_as_laid_between_film_shortest_in_plane_bond_and_face_shortest_repeat_degrees": 54.7, "k_mesh": [4, 2, 1], "crystals": ["CoSi₂ is indexed in Fm-3m, with a = 5.308 Å, as DFT relaxed it. It started from the Crystallography Open Database's entry 1008148, which PET-MAD relaxed first."], "structure_relaxed_by_PET_MAD": {"cell_angstrom": [[3.753, 5.308, 0.0], [-11.259, 10.615, 0.0], [0.0, 0.0, 28.916]], "elements": ["Si", "Si", "Si", "Si", "Si", "Si", "Si", "Si", "Si", "Si", "Co", "Co", "Co", "Co", "Co", "Si", "Si", "Si", "Si", "Si", "Si", "Si", "Si", "Si", "Si", "Co", "Co", "Co", "Co", "Co", "Si", "Si", "Si", "Si", "Si", "Si", "Si", "Si", "Si", "Si", "Co", "Co", "Co", "Co", "Co", "Si", "Si", "Si", "Si", "Si", "Si", "Si", "Si", "Si", "Si", "Co", "Co", "Co", "Co", "Co", "Si", "Si", "Si", "Si", "Si", "Si", "Si", "Si", "Si", "Si", "Co", "Co", "Co", "Co", "Co", "In", "In", "In", "In", "In", "In", "In", "In", "In", "In", "In", "In", "In", "In", "In", "In", "In", "In", "In", "In", "In", "In", "In", "In", "In", "In", "In", "In", "In", "In", "In", "In", "In", "In", "In", "In", "In", "In", "In", "In"], "positions_angstrom": [[-9.376, 9.302, 5.572], [-1.87, 9.302, 5.572], [-5.623, 9.302, 5.572], [1.883, 3.995, 5.572], [-1.87, 3.995, 5.572], [-5.623, 11.936, 5.571], [-1.87, 6.629, 5.571], [-5.623, 6.629, 5.571], [-9.376, 11.936, 5.571], [1.883, 6.629, 5.571], [-7.499, 10.619, 5.5], [-3.746, 5.311, 5.5], [-3.746, 10.619, 5.5], [-11.252, 10.619, 5.5], [0.007, 5.311, 5.5], [-7.502, 11.932, 7.375], [-3.749, 6.624, 7.375], [-3.749, 11.932, 7.375], [0.004, 1.316, 7.375], [0.004, 6.624, 7.375], [-7.502, 14.611, 7.374], [-3.749, 9.303, 7.374], [-7.502, 9.303, 7.374], [0.004, 3.996, 7.374], [-3.749, 3.996, 7.374], [-5.626, 13.272, 7.408], [-1.873, 7.964, 7.408], [-5.626, 7.964, 7.408], [-9.379, 13.272, 7.408], [-1.873, 2.656, 7.408], [-9.383, 9.288, 9.267], [-1.876, 9.288, 9.267], [-5.63, 9.288, 9.267], [1.877, 3.981, 9.267], [-1.876, 3.981, 9.267], [-5.63, 11.942, 9.267], [-1.876, 6.635, 9.267], [-5.63, 6.635, 9.267], [-9.383, 11.942, 9.267], [1.877, 6.635, 9.267], [-7.506, 10.616, 9.267], [-3.753, 5.308, 9.267], [-3.753, 10.616, 9.267], [0.0, 0.0, 9.267], [0.0, 5.308, 9.267], [-7.496, 11.925, 11.176], [-3.75, 6.586, 11.164], [-3.749, 11.917, 11.181], [-0.003, 1.31, 11.145], [-0.001, 6.637, 11.139], [-7.503, 14.618, 11.177], [-3.746, 9.301, 11.145], [-7.519, 9.301, 11.174], [0.005, 4.023, 11.16], [-3.748, 3.974, 11.139], [-5.631, 13.266, 11.173], [-1.901, 7.945, 11.126], [-5.629, 7.951, 11.179], [-9.383, 13.278, 11.177], [-1.855, 2.665, 11.122], [-9.404, 9.298, 13.012], [-1.864, 9.252, 12.95], [-5.616, 9.324, 12.943], [1.845, 4.038, 12.96], [-1.822, 3.982, 12.958], [-5.607, 11.906, 12.979], [-1.912, 6.624, 12.961], [-5.581, 6.571, 12.95], [-9.395, 11.903, 12.934], [1.87, 6.662, 12.943], [-7.511, 10.605, 13.115], [-3.729, 5.212, 13.094], [-3.712, 10.576, 13.104], [-11.285, 10.638, 13.102], [-0.007, 5.385, 13.087], [-0.012, 7.993, 14.788], [0.3, 11.185, 15.584], [-2.976, 11.628, 15.508], [-0.036, 14.082, 15.08], [-3.092, 14.662, 15.394], [-8.003, 14.885, 15.481], [-5.595, 13.086, 15.546], [-4.542, 17.205, 15.407], [-7.56, 17.82, 15.054], [-11.344, 15.414, 15.594], [0.488, 13.542, 18.053], [-1.53, 10.873, 18.116], [-4.891, 11.521, 18.131], [-2.788, 14.159, 18.254], [-6.281, 14.665, 18.158], [-9.609, 15.269, 18.119], [-4.679, 17.362, 18.283], [-7.983, 18.041, 18.057], [-11.245, 18.436, 17.792], [-9.359, 21.068, 18.117], [1.942, 12.388, 20.717], [0.065, 9.734, 20.717], [-3.313, 10.265, 20.717], [-1.436, 12.919, 20.717], [-4.814, 13.45, 20.717], [-8.192, 13.981, 20.717], [-2.937, 16.104, 20.717], [-6.315, 16.634, 20.717], [-9.693, 17.165, 20.717], [-7.816, 19.819, 20.717], [-1.844, 9.147, 23.416], [0.032, 11.801, 23.416], [-3.346, 12.332, 23.416], [-1.469, 14.986, 23.416], [-4.847, 15.516, 23.416], [-8.225, 16.047, 23.416], [-6.723, 12.862, 23.416], [-6.348, 18.701, 23.416], [-9.726, 19.232, 23.416], [-11.602, 16.578, 23.416]]}, "structure_relaxed_by_DFT": {"cell_angstrom": [[3.753, 5.308, 0.0], [-11.259, 10.615, 0.0], [0.0, 0.0, 28.916]], "elements": ["Si", "Si", "Si", "Si", "Si", "Si", "Si", "Si", "Si", "Si", "Co", "Co", "Co", "Co", "Co", "Si", "Si", "Si", "Si", "Si", "Si", "Si", "Si", "Si", "Si", "Co", "Co", "Co", "Co", "Co", "Si", "Si", "Si", "Si", "Si", "Si", "Si", "Si", "Si", "Si", "Co", "Co", "Co", "Co", "Co", "Si", "Si", "Si", "Si", "Si", "Si", "Si", "Si", "Si", "Si", "Co", "Co", "Co", "Co", "Co", "Si", "Si", "Si", "Si", "Si", "Si", "Si", "Si", "Si", "Si", "Co", "Co", "Co", "Co", "Co", "In", "In", "In", "In", "In", "In", "In", "In", "In", "In", "In", "In", "In", "In", "In", "In", "In", "In", "In", "In", "In", "In", "In", "In", "In", "In", "In", "In", "In", "In", "In", "In", "In", "In", "In", "In", "In", "In", "In", "In"], "positions_angstrom": [[-9.376, 9.302, 5.572], [-1.87, 9.302, 5.572], [-5.623, 9.302, 5.572], [1.883, 3.995, 5.572], [-1.87, 3.995, 5.572], [-5.623, 11.936, 5.571], [-1.87, 6.629, 5.571], [-5.623, 6.629, 5.571], [-9.376, 11.936, 5.571], [1.883, 6.629, 5.571], [-7.499, 10.619, 5.5], [-3.746, 5.311, 5.5], [-3.746, 10.619, 5.5], [-11.252, 10.619, 5.5], [0.007, 5.311, 5.5], [-7.502, 11.932, 7.375], [-3.749, 6.624, 7.375], [-3.749, 11.932, 7.375], [0.004, 1.316, 7.375], [0.004, 6.624, 7.375], [-7.502, 14.611, 7.374], [-3.749, 9.303, 7.374], [-7.502, 9.303, 7.374], [0.004, 3.996, 7.374], [-3.749, 3.996, 7.374], [-5.626, 13.272, 7.408], [-1.873, 7.964, 7.408], [-5.626, 7.964, 7.408], [-9.379, 13.272, 7.408], [-1.873, 2.656, 7.408], [-9.383, 9.288, 9.267], [-1.876, 9.288, 9.267], [-5.63, 9.288, 9.267], [1.877, 3.981, 9.267], [-1.876, 3.981, 9.267], [-5.63, 11.942, 9.267], [-1.876, 6.635, 9.267], [-5.63, 6.635, 9.267], [-9.383, 11.942, 9.267], [1.877, 6.635, 9.267], [-7.506, 10.616, 9.267], [-3.753, 5.308, 9.267], [-3.753, 10.616, 9.267], [0.0, 0.0, 9.267], [0.0, 5.308, 9.267], [-7.512, 11.92, 11.161], [-3.758, 6.579, 11.158], [-3.76, 11.911, 11.169], [-0.014, 1.308, 11.129], [-0.008, 6.637, 11.129], [-7.512, 14.622, 11.16], [-3.757, 9.306, 11.132], [-7.523, 9.305, 11.157], [-0.006, 4.033, 11.155], [-3.759, 3.977, 11.13], [-5.639, 13.265, 11.173], [-1.909, 7.945, 11.125], [-5.63, 7.946, 11.178], [-9.399, 13.286, 11.173], [-1.86, 2.67, 11.121], [-9.425, 9.305, 12.998], [-1.879, 9.235, 12.96], [-5.634, 9.317, 12.944], [1.827, 4.05, 12.949], [-1.829, 3.983, 12.961], [-5.618, 11.899, 12.972], [-1.934, 6.623, 12.959], [-5.597, 6.553, 12.935], [-9.409, 11.906, 12.923], [1.857, 6.676, 12.945], [-7.528, 10.604, 13.094], [-3.742, 5.204, 13.1], [-3.726, 10.574, 13.098], [-11.306, 10.641, 13.083], [-0.026, 5.401, 13.099], [-0.027, 7.97, 14.784], [0.241, 11.166, 15.602], [-3.0, 11.652, 15.493], [-0.037, 14.088, 15.08], [-3.147, 14.653, 15.368], [-8.018, 14.854, 15.456], [-5.627, 13.077, 15.531], [-4.563, 17.212, 15.372], [-7.605, 17.795, 15.046], [-11.35, 15.414, 15.614], [0.496, 13.559, 18.002], [-1.627, 10.901, 18.068], [-5.017, 11.539, 18.054], [-2.786, 14.123, 18.207], [-6.249, 14.733, 18.071], [-9.551, 15.394, 18.059], [-4.687, 17.446, 18.221], [-7.953, 18.163, 17.996], [-11.229, 18.528, 17.795], [-9.382, 21.153, 18.069], [1.98, 12.357, 20.644], [0.104, 9.703, 20.644], [-3.274, 10.234, 20.644], [-1.398, 12.887, 20.644], [-4.775, 13.418, 20.644], [-8.153, 13.949, 20.644], [-2.899, 16.072, 20.644], [-6.277, 16.603, 20.644], [-9.654, 17.134, 20.644], [-7.778, 19.788, 20.644], [-1.806, 9.115, 23.344], [0.071, 11.769, 23.344], [-3.307, 12.3, 23.344], [-1.43, 14.954, 23.344], [-4.808, 15.485, 23.344], [-8.186, 16.016, 23.344], [-6.685, 12.831, 23.344], [-6.31, 18.669, 23.344], [-9.687, 19.2, 23.344], [-11.564, 16.546, 23.344]]}, "work_of_adhesion_is_capped": "The calculated work to part is larger than the metal's own work of cohesion, so the work of adhesion is the latter. The work to part is the interface's, and a margin of under about 0.1 J/m² doesn't settle which would break first.", "notes_on_the_results": {"warnings": ["The first layer's atoms have moved sideways against one another by 0.9 Å in rms, so that layer has turned or rearranged under the rest of the film, and the results are for that structure. In PET-MAD this placing takes 1.41 J/m² to part, against a median of 1.39 for all 16."]}, "run_times": ["search of a film's placings with PET-MAD (115 atoms): 116 s on 16 vCPUs (AMD EPYC).", "r²SCAN+rVV10 relaxation of a slab, 5 runs (40 to 115 atoms): 31 to 625 s each on 16 vCPUs (AMD EPYC, Intel Xeon)."]}